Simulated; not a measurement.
{"formula": "Li2PaSe3", "space_group": "Immm", "property": "relaxed structure and formation energy", "method": {"name": "r²SCAN", "program": "dft", "known_error": "On compounds of Pa to Cm in our tests, with or without rVV10, it missed over 50 measured formation enthalpies by 0.07 to 0.08 eV per atom and 147 volumes by 2.2% on average. Its competing phases and elements may have used any of our builds. Put on one zero, their energies agreed within 0.13 meV per atom in nine of ten, but about one magnetic run in fifty ended in another state."}, "notes": ["A learned potential took the relaxation's first steps, and DFT finished it. No distortion of lower symmetry was looked for, except any that an order of spins or orbitals brings, so the crystal may be unstable against one.", "The values with spin–orbit coupling rest on a further run, with no atom moved and the spins started along c. All the others leave it out. With Pa to Cm we haven't tested the coupling's effect on the formation energy against measurement, and it can differ much between functionals and between programs.", "The hull is built from a list of measured and predicted phases of these elements, in the same method. Most of those were relaxed by a learned potential and then loosely by DFT, which in a few left the potential's cell as it was.", "In our tests the cohesive energies of Th to Cm missed by up to 1 eV per atom.", "A label such as Se1 counts that element's sites, in the structure's order.", "The formation energy is relative to bcc Li, tetragonal Pa and trigonal Se.", "Few compounds of Pa have been made, so a missing competing phase is likelier than usual.", "A partly filled 5f shell has several states in r²SCAN, and a calculation can end in one that is up to 0.1 eV per atom above the lowest, with another gap and another ranking of the magnetic orders.", "The moments on protactinium are the spins alone, without the orbital moment, which opposes the spin and is usually as large or larger. The real moments on protactinium, and their order, may be quite different, or they may vanish.", "Protactinium has no stable isotope, so this crystal is radioactive.", "Its gap is called direct or indirect in the zone of the magnetic cell, which is twice as large as the crystal's primitive cell and folds its bands. r²SCAN puts the filled 5f levels of protactinium too high and the empty ones too low, so the real gap may be much wider than r²SCAN's.", "With spin–orbit coupling a gap in r²SCAN is usually too narrow, so it needn't be nearer the real one than the gap without.", "r²SCAN can choose the wrong magnetic order, or give one to a crystal that really has none."], "values": {"formation_energy_eV_per_atom": -1.562, "energy_above_hull_meV_per_atom": 0, "cohesive_energy_eV_per_atom": 4.41, "band_gap_eV": 0.76, "gap_is_direct": false, "least_direct_gap_eV": 0.79, "density_g_per_cm3": 5.72, "volume_Å3_per_atom": 23.33, "magnetic_order": "antiferromagnetic", "kind_of_order_is_decided_in_this_method": true, "net_moment_μB_per_formula_unit": 0.0, "formation_energy_with_spin_orbit_eV_per_atom": -1.559, "band_gap_with_spin_orbit_eV": 0.63, "dimensions_of_bonding": 3, "is_polar": false, "nearest_neighbours_Å": {"Li–Se": 2.81, "Pa–Se": 2.85}, "neighbours": {"Li": "6 Se (2 at 2.81, 2 at 2.85 and 2 at 2.92 Å) [LiSe₆ octahedron, angles 88 to 94°]", "Pa": "6 Se (2 at 2.85 and 4 at 2.86 Å) [PaSe₆ octahedron]", "Se1": "4 Li at 2.81 Å and 2 Pa at 2.85 Å", "Se2": "4 Li (2 at 2.85 and 2 at 2.92 Å) and 2 Pa at 2.86 Å"}, "shortest_distances_of_other_pairs_Å": {"Li–Li": 3.82}, "lowest_mixture_of_other_formulas": [{"formula": "Li2Se", "space_group": "Fm-3m", "share_of_atoms": 0.5, "formation_energy_eV_per_atom": -1.429, "structure_is_from": "the Materials Project"}, {"formula": "PaSe2", "space_group": "Pnma", "share_of_atoms": 0.5, "formation_energy_eV_per_atom": -1.641, "structure_is_by_analogy": true}], "energy_above_that_mixture_meV_per_atom": -27}, "structure": {"cell": {"a": 4.126, "b": 5.694, "c": 11.915}, "sites": [["Li", "4i", 0, 0, 0.3397], ["Pa", "2a", 0, 0, 0], ["Se", "2d", 0.5, 0, 0.5], ["Se", "4j", 0.5, 0, 0.166]], "relaxed_in": "r²SCAN", "before_relaxation": {"source": "a calculated one from the Alexandria database", "space_group": "Immm", "cell": {"a": 4.055, "b": 5.686, "c": 11.923}, "sites": [["Li", "4i", 0, 0, 0.3372], ["Pa", "2a", 0, 0, 0], ["Se", "2d", 0.5, 0, 0.5], ["Se", "4j", 0.5, 0, 0.1677]]}}, "notes_on_the_results": {"notes": ["Through its 6 Se, Li shares edges with 7 Li and 5 Pa, and corners with 4 Li (Li–Se–Li 177 to 180°) and 2 Pa. Through its 6 Se, Pa shares edges with 10 Li and 2 Pa, and corners with 4 Li and 2 Pa (Pa–Se–Pa 180°).", "Another structure of this formula, one built by analogy with a form of Li₂NpSe₃, in space group Fddd, lies 1 meV per atom above the crystal, which counts as a tie, and has nearly the same volume."]}, "run_times": {"relaxation_and_ground_state": ["The learned potential PET-MAD, first guess at the structure, which DFT may not use (6 atoms): 13 s on 4 vCPUs (AMD EPYC).", "r²SCAN single point, 6 runs: from 14 s (6 atoms, 64 k-points, spin-polarised) to 65 s (6 atoms, 576 k-points, spin-polarised) on 4 vCPUs (Intel Xeon), summing to 2.6 min.", "r²SCAN single point, 3 runs (12 atoms, spin-polarised): from 14 s (144 k-points, light settings) to 22 s (160 k-points) on 16 vCPUs (Intel Xeon), summing to 52 s.", "r²SCAN relaxation, 2 runs (spin-polarised, 6 steps): 10 s (12 atoms, 84 k-points) and 25 s (6 atoms, 320 k-points) on 16 vCPUs.", "r²SCAN single point (12 atoms, 144 k-points, spin-polarised, light settings): 59 s on 16 vCPUs (Intel Xeon).", "r²SCAN single point with band energies, 2 runs (12 atoms, 160 k-points, spin-polarised): 13 s (bands at 151 k-points) and 28 s (bands at 21 k-points) on 16 vCPUs.", "r²SCAN single point with band energies (12 atoms, 45 k-points, bands at 13 k-points, spin-polarised): 39 s on 4 vCPUs (Intel Xeon).", "r²SCAN+SOC single point with band energies, 2 runs (12 atoms, 45 k-points): 33 s (bands at 13 k-points) and 57 s (with a search for the band edges over many further k-points) on 16 vCPUs (Intel Xeon).", "Together these used 88 vCPU-minutes."]}}